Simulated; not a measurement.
{"title": "A matched pair for the selective deposition of Mo: MoOCl₄, with hexyne as the inhibitor, on W(110) and on SiO₂", "precursor": "MoOCl₄ [tetrachlorooxomolybdenum]", "inhibitor": "hexyne [3-hexyne]", "co-reactant": "H₂ [hydrogen]", "series": ["Selective deposition: each precursor, after hexyne [3-hexyne], on two surfaces. The first is bare W(110), and the second is amorphous SiO₂ with 4.1 OH per nm²", "Selective deposition: MoOCl₄ [tetrachlorooxomolybdenum], after each inhibitor, on two surfaces. The first is bare W(110), and the second is amorphous SiO₂ with 4.1 OH per nm²"], "method": "Plane-wave PAW DFT, on periodic slabs. Learned potentials quenched any glass and proposed the poses and paths, and r²SCAN+rVV10 refined the lowest, so it gives the structures, bond lengths and charges. The other functionals' energies are single points on those structures, with hybrids only where the slab has a gap. A lower pose or path may exist, and only a few sorts of first reaction were searched. On a layer those were up to three sorts at what is left of the surface, and one attack on the inhibitor.", "known_errors": "Such calculations failed our test of whether they predict a measured selectivity. A kinetic rule, which we fixed beforehand, turned their energies into a call of growth on one surface, on the other, or with no selectivity. It was right for 22 of 50 published cases (44%), where always saying “no selectivity” is right for 25. Of the 25 selective cases it got 6 and had 3 backwards, and it called 9 of the other 25 selective. Where all the functionals agreed it was right for 19 of 38. On 24 further cases it got 11, as does that same guess. This tests the slabs, the energies and that rule together, and says nothing of any one energy's accuracy. The simpler comparisons of rates that are given here weren't tested themselves, and neither they nor the methods' agreement should be read as a forecast of whether or where a film grows. Each surface is one small, ideal patch, which is taken to stay as it is. A rate is that of the most reactive site that was found, however scarce, so a face with few such sites can seem as reactive as one with many. Steps, grain boundaries, dirt, later reactions, the precursor's decomposition in the gas and the growth of nuclei are left out, so a ratio of first steps' rates isn't a film's selectivity. This method's transition states missed our check against measurements: r²SCAN+rVV10 put 18 of 19, mostly of small molecules on silicon and metals, lower against the gas than experiments do, and was off by 0.38 eV on average (76% of their mean size, or 3.7 decades in a rate at 250 °C), and rev-vdW-DF2 by 0.30 eV (59%). A second check judged r²SCAN+rVV10's mean errors by pass marks that we fixed beforehand. Its measurements are mostly of small molecules, and its desorptions mostly of weakly bound ones, near 200 K. The 55 free-energy barriers to desorption from metals were 22% off, mostly too high, which passes, but is no better than guessing one value for all (rev-vdW-DF2 was 30% off, mostly too low, and misses). Without Au and Ag r²SCAN+rVV10's error is 32%, which would miss. The 31 on bare oxides and graphite were 18% off, which passes (rev-vdW-DF2 was 29% off, and misses). The 20 prefactors of desorption were 1.5 decades off, mostly too high, which only just passes, but is no better than guessing one value for all. The 16 free-energy barriers to a first reaction on metals were 26% off, mostly too low, which misses (rev-vdW-DF2 was 26% off, mostly too low, and misses). The 14 free-energy barriers to a layer's decomposition on metals were 51% off, mostly too high, which misses, and is no better than guessing one value for all (rev-vdW-DF2 was 50% off, and misses). The worst was four times too high, in a perfect layer that left its fragments no free site, and 3 more layers gave no value. The 10 chances that a precursor reacts at a collision were 4.2 decades off, too high in 8, which misses, and is no better than guessing one value for all (rev-vdW-DF2 was 4.0 decades off, too high in 8, and misses). About half of those references are our estimates from the dose that saturates a face, whereas the calculation is for its best site. The 12 chances that H₂ or CH₄ reacts at a collision with a metal were 1.6 decades off, too high in 12, which passes (rev-vdW-DF2 was 1.0 decades off, too high in 10, and passes). The 43 full layers' densities were 27% off, which misses. On metals the outcome was right for 42 of 43 molecules that react on heating, and 18 of 27 that leave whole, which misses. Another 5 of its slowest cases hadn't ended. No rate was checked for a precursor of Mo, Ru or Hf, on a native oxide, or for any precursor on a layer. The SiO₂ slab isn't in its lowest form. The values here count from the slab as it was prepared, unless they say otherwise.", "definitions": "Energies are electronic ones, in eV, with no zero-point term. A binding energy, a top and a reaction energy count from the surface and the molecule apart, and are negative where they lie lower. A reaction's top is its highest saddle, or what stands in for one, and its products may lie higher still. Its barrier is that top above the whole molecule's bound state, as it's given. No barrier was searched between that state and the gas or a path's start, so the desorption barrier is taken as the binding's size. A reaction's values are those of the site where its path was followed, and its product may lie lower at another. A table of the fastest reaction's rates takes each method's own fastest at each temperature. But on a layer each reaction's way in from the gas was followed too, and gives the top where it's the harder step. A layer's loss counts from the intact layer, with any co-reactant apart. It's that of one of the better-held molecules, so a weaker one may go sooner, and the last ones later. A method that has no value for it is given r²SCAN+rVV10's in the fates. Those and the uptakes are a freshly dosed layer's, before any co-reactant. A star marks what is bound to the surface, and ·H a molecule or ligand that has taken up a hydrogen.", "rates": {"about": "Rates are by transition-state theory, from each named method's energies on r²SCAN+rVV10's structures, with a value for each temperature. The spread is the range of the methods' logarithms. rev-vdW-DF2 and optB88-vdW are close kin, so their agreement shows little. Gases are ideal, with their translation, rigid rotation, symmetry number and spin. Calculated vibrations are r²SCAN+rVV10's harmonic ones, of the whole molecule and of the surface's light atoms that it engages. A small imaginary one counts as real, and any under 50 cm⁻¹ is raised to that. Vibrations from the clean face are r²SCAN+rVV10's harmonic ones for the same sort of state without the inhibitor, so they leave out any entropy that crowding takes. Estimated vibrations come from a rule of ours, which turns a gas's rigid motions into soft vibrations and is fitted to calculated ones, so their prefactors are only typical ones. On 919 calculated states, most of them outside that fit, it misses the free energy's thermal part by 12% on average (about 13-fold in a rate at 280 °C), and by far more with bulky ligands, so it's shifted to match a like calculated state where there is one. Every site is taken to cover 0.2 nm², to match the calculated one, to ignore its neighbours and to trap each molecule that strikes it while it's empty. Desorption follows from that by detailed balance. “At once” marks a constant over kT/h, about 10¹³ s⁻¹, where this theory fails and no spread is given. A reaction's rate is how fast an unreacted site is converted for good, if that were its only reaction. A product can fall back until its by-product leaves, or until a further step uses it up, which is assumed to take a second. Only the time that a site spends unreacted is counted, so a rate can exceed that step's. A reaction with no barrier, whose product lies below the bound molecule, is taken straight from the gas, with no wait as that molecule, so its rate is an upper limit. A layer's group that leaves as a molecule counts as lost only once it's in the gas. An H atom that splits off an arriving molecule on a metal is assumed not to return. The rate includes the wait for a molecule, so it can't exceed the collisions, and methods that all reach that limit may still differ on the barrier. Tunnelling, other conformers and a weakly bound molecule's free gliding are left out, so the spread isn't the whole error. These are single steps on an ideal face, and not rates of growth.", "celsius": [250, 400, 550], "pressures_Pa": {"precursor": 10, "inhibitor": 100, "co-reactant": 100}}, "surfaces": {"W(110)": {"is": "bare W(110)", "work_function_eV": {"r²SCAN+rVV10": 4.99}}, "SiO₂": {"is": "amorphous SiO₂ with 4.1 OH per nm²", "note": "This is one patch of 1.5 nm² of one glass, whose sites differ from each other and from other patches'. It has strained small rings, and hollows about 5 Å deep.", "slab's_band_edges_from_the_vacuum_eV": {"r²SCAN+rVV10": {"highest_filled": -8.15, "lowest_empty": -1.93}, "HSE06-D3(BJ)": {"highest_filled": -9.09, "lowest_empty": -1.75}}}}, "precursor_on_the_clean_surfaces": {"W(110)": {"cell": "1.13 nm², 64 atoms before the gas, 3×3 k-points and 540 eV", "whole_molecule": "No adsorbed state in which it stays whole is given.", "fastest_reaction_by_r²SCAN+rVV10_at_400_C": {"equation": "MoOCl₄ → MoOCl₃* + Cl*", "doubts": ["Some of these results are doubtful; see the notes after them."], "sort": "scission of its Mo–Cl bond", "bader_charge_of_the_gas's_atoms_at_its_end_e": -2.04, "reaction_energy_eV": {"r²SCAN+rVV10": -7.3, "rev-vdW-DF2": -6.63, "optB88-vdW": -6.55, "spread": "0.75 eV (10%)"}, "vibrations": "calculated", "notes_on_the_results": {"doubts": ["No barrier was found on the path to its product, so its rate is an upper limit.", "Its reaction energy is that of a lower form of the product, to which no way was calculated."]}}, "log10_rate_of_the_fastest_reaction_per_site_per_second": {"r²SCAN+rVV10": [4.2, 4.1, 4.1], "rev-vdW-DF2": [4.2, 4.1, 4.1], "optB88-vdW": [4.2, 4.1, 4.1], "spread": [0.0, 0.0, 0.0]}, "other_reactions": [{"equation": "MoOCl₄ → MoCl₂* + O* + Cl* + Cl*, in which further bonds part too", "doubts": ["Some of these results are doubtful; see the notes after them."], "r²SCAN+rVV10": {"reaction_energy_eV": -8.72}, "notes_on_the_results": {"doubts": ["No path was found.", "Bonds other than its own changed too, and the energies include that.", "Its reaction energy is that of a lower form of the product, to which no way was calculated."]}}], "notes_on_the_results": {"doubts": ["No bound state of the whole molecule was found, as the poses that DFT relaxed reacted."]}}, "SiO₂": {"cell": "1.45 nm², 101 atoms before the gas, 1×1 k-points and 540 eV", "whole_molecule": {"shortest_distances_Å": {"its Mo to the face's O": 2.42, "its Cl to the face's H": 2.36}, "its_most_stretched_bond": "Mo–Cl, by 4%", "bader_charge_of_the_bound_molecule_e": -0.02, "binding_energy_eV": {"r²SCAN+rVV10": -0.96, "rev-vdW-DF2": -0.78, "optB88-vdW": -0.95, "HSE06-D3(BJ)": -0.97, "ωB97M-V": -0.99, "spread": "0.21 eV (22%)"}, "vibrations": "calculated", "desorption": {"log10_prefactor_per_second_at_400_C": 17.2, "log10_rate_constant_per_second": {"r²SCAN+rVV10": [9.2, 11.0, 12.1], "rev-vdW-DF2": [10.9, 12.3, 13.2], "optB88-vdW": [9.3, 11.0, 12.1], "HSE06-D3(BJ)": [9.0, 10.9, 12.0], "ωB97M-V": [8.9, 10.7, 11.9], "spread": [2.0, 1.6, 1.3]}}}, "fastest_reaction_by_r²SCAN+rVV10_at_400_C": {"equation": "O–H* + MoOCl₄ → O–MoOCl₃* + HCl", "doubts": ["Some of these results are doubtful; see the notes after them."], "sort": "exchange of its Cl with the face's O–H", "lengths_at_its_top_Å": {"O–Mo, forming": 3.18}, "barrier_eV": {"r²SCAN+rVV10": 0.66, "rev-vdW-DF2": 0.58, "optB88-vdW": 0.61, "HSE06-D3(BJ)": 0.63, "ωB97M-V": 0.68, "spread": "0.10 eV (15%)"}, "top_eV": {"r²SCAN+rVV10": -0.3, "rev-vdW-DF2": -0.2, "optB88-vdW": -0.33, "HSE06-D3(BJ)": -0.34, "ωB97M-V": -0.31, "spread": "0.14 eV (47%)"}, "reaction_energy_with_the_by_product_in_the_gas_eV": {"r²SCAN+rVV10": 0.03, "rev-vdW-DF2": 0.08, "optB88-vdW": -0.03, "HSE06-D3(BJ)": -0.04, "ωB97M-V": -0.06, "spread": "0.14 eV"}, "the_same_with_the_product_settled_to_a_lower_form_which_the_rates_do_not_use_eV": {"r²SCAN+rVV10": -0.5, "rev-vdW-DF2": -0.35, "optB88-vdW": -0.5, "HSE06-D3(BJ)": -0.54, "ωB97M-V": -0.63, "spread": "0.28 eV (56%)"}, "desorption_barrier_of_the_by_product_eV": {"r²SCAN+rVV10": 0.5, "rev-vdW-DF2": 0.4, "optB88-vdW": 0.44, "HSE06-D3(BJ)": 0.42, "ωB97M-V": 0.36, "spread": "0.14 eV (28%)"}, "vibrations": "calculated", "log10_prefactor_per_second_at_400_C": 13.0, "notes_on_the_results": {"doubts": ["Its top is that of an earlier step, on the one way that DFT traced back from its path's start, and another way might be lower."]}}, "log10_rate_of_the_fastest_reaction_per_site_per_second": {"r²SCAN+rVV10": [1.4, 1.0, 0.8], "rev-vdW-DF2": [0.5, 0.3, 0.2], "optB88-vdW": [1.8, 1.3, 1.0], "HSE06-D3(BJ)": [1.9, 1.4, 1.1], "ωB97M-V": [1.6, 1.1, 0.9], "spread": [1.4, 1.1, 0.9]}, "other_reactions": [{"equation": "O–H* + MoOCl₄ → O–MoCl₄(OH)*", "doubts": ["Some of these results are doubtful; see the notes after them."], "r²SCAN+rVV10": {"reaction_energy_eV": -0.13}, "notes_on_the_results": {"doubts": ["At 400 °C its product mostly falls back.", "Its product is only a shoulder just past the saddle, and no settled form of it was found."]}}]}}, "inhibitor_on_the_clean_surfaces": {"W(110)": {"cell": "1.13 nm², 64 atoms before the gas, 3×3 k-points and 510 eV", "whole_molecule": {"shortest_distances_Å": {"its C to the face's W": 2.14}, "its_most_stretched_bond": "C–C, by 18%", "bader_charge_of_the_bound_molecule_e": -1.23, "binding_energy_eV": {"r²SCAN+rVV10": -5.03, "rev-vdW-DF2": -4.49, "optB88-vdW": -4.3, "spread": "0.73 eV (15%)"}, "vibrations": "calculated", "desorption": {"log10_prefactor_per_second_at_400_C": 18.8, "log10_rate_constant_per_second": {"r²SCAN+rVV10": [-29.2, -18.5, -11.7], "rev-vdW-DF2": [-24.0, -14.4, -8.4], "optB88-vdW": [-22.2, -13.0, -7.2], "spread": [7.0, 5.5, 4.5]}}}, "fastest_reaction_by_r²SCAN+rVV10_at_400_C": {"equation": "hexyne → C₆H₉* + H*, by C–H scission", "doubts": ["Some of these results are doubtful; see the notes after them."], "sort": "scission of one of its C–H bonds", "lengths_at_its_top_Å": {"C–H, parting": 1.64}, "bader_charge_of_the_gas's_atoms_at_its_end_e": -1.89, "barrier_eV": {"r²SCAN+rVV10": 0.53, "rev-vdW-DF2": 0.49, "optB88-vdW": 0.55, "spread": "0.06 eV (11%)"}, "top_eV": {"r²SCAN+rVV10": -4.5, "rev-vdW-DF2": -3.99, "optB88-vdW": -3.75, "spread": "0.75 eV (17%)"}, "reaction_energy_eV": {"r²SCAN+rVV10": -5.15, "rev-vdW-DF2": -4.57, "optB88-vdW": -4.35, "spread": "0.80 eV (16%)"}, "vibrations": "calculated", "log10_prefactor_per_second_at_400_C": 13.5, "notes_on_the_results": {"doubts": ["By r²SCAN+rVV10 at 400 °C its H could return within a second, so its rate holds only if that H is carried off.", "Its reaction energy is that of a lower form of the product, to which no way was calculated."]}}, "log10_rate_of_the_fastest_reaction_per_site_per_second": {"r²SCAN+rVV10": [5.4, 5.4, 5.3], "rev-vdW-DF2": [5.4, 5.4, 5.3], "optB88-vdW": [5.4, 5.4, 5.3], "spread": [0.0, 0.0, 0.0]}}}, "inhibitor_layers": {"W(110)": {"form": "a layer of C₆H₉ from hexyne, held by C–W bonds (hexyne → C₆H₉* + ½ H₂)", "molecules_in_the_cell": 5, "molecules_per_nm2": 3.4, "height_Å": 4.8, "bonds_to_the_face": {"C–W": {"for_each_molecule": 7.0, "mean_Å": 2.26}}, "share_of_the_face_hidden_from_above": 0.96, "widest_opening_from_above_Å": 1.0, "widest_opening_with_one_missing_Å": 3.5, "energy_of_adding_the_first_eV": {"r²SCAN+rVV10": -4.07, "rev-vdW-DF2": -3.72, "optB88-vdW": -3.58, "spread": "0.49 eV (12%)"}, "loss_by_H₂": {"equation": "C₆H₉* + H₂ → hexyne + H*", "doubts": ["Some of these results are doubtful; see the notes after them."], "top_eV": {"rev-vdW-DF2": 0.49, "optB88-vdW": 0.47}, "note": "In r²SCAN+rVV10 its top is crossed far faster than this, and the rate is set by the escape of what leaves.", "reaction_energy_with_the_by_product_adsorbed_eV": {"rev-vdW-DF2": -1.12, "optB88-vdW": -1.06}, "reaction_energy_with_the_by_product_in_the_gas_eV": {"r²SCAN+rVV10": 2.86, "rev-vdW-DF2": 2.62, "optB88-vdW": 2.58, "spread": "0.28 eV (10%)"}, "vibrations": "calculated", "log10_rate_per_molecule_per_second": {"rev-vdW-DF2": [-17.3, -10.0, -6.4], "optB88-vdW": [-16.1, -9.7, -6.1]}, "notes_on_the_results": {"doubts": ["Its path passes through a minimum at -1.36 eV in r²SCAN+rVV10, and its rate includes the wait there, with another state's vibrations standing in for that minimum's.", "A stretch of its way has no located saddle, and a higher one may lie there.", "Its saddle is very loose, or another motion's.", "The layer is crowded, in that its weakest molecule gains 1.1 eV less than a lone one in r²SCAN+rVV10. Any one molecule's loss can relieve that, so a fast loss may only thin the layer."]}}}, "SiO₂": {"form": "a layer of C₆H₁₁ from hexyne, held by C–O bonds, in place of some of the face's H (hexyne + H* → C₆H₁₁*)", "doubts": ["Some of these results are doubtful; see the notes after them."], "molecules_in_the_cell": 5, "molecules_per_nm2": 3.4, "height_Å": 4.4, "bonds_to_the_face": {"C–O": {"for_each_molecule": 1.0, "mean_Å": 1.39}}, "share_of_the_face_hidden_from_above": 0.94, "widest_opening_from_above_Å": 1.2, "widest_opening_with_one_missing_Å": 4.1, "face's_protons_left_in_the_cell": {"O–H": 1}, "energy_of_adding_the_first_eV": {"r²SCAN+rVV10": -1.68, "rev-vdW-DF2": -1.61, "optB88-vdW": -1.79, "HSE06-D3(BJ)": -1.78, "ωB97M-V": -1.64, "spread": "0.18 eV (11%)"}, "notes_on_the_results": {"doubts": ["By r²SCAN+rVV10 this form wouldn't be taken up in 100 s at 100 Pa and then stay for a second, between 100 and 300 °C, so the layer may not form.", "The layer with a hole lies 0.3 eV above the best packing of as many molecules, and one of its face's atoms is 1.6 Å from its place on the clean face. So the hole may be more reactive than a site that was never filled."]}}}, "precursor_on_a_full_layer": {"W(110)": {"cell": "1.48 nm², with 159 atoms in the slab and its layer, 2×2 k-points and a cutoff of 540 eV", "doubts": ["Some of these results are doubtful; see the notes after them."], "not_searched": ["No attack on the inhibitor was searched, since none of the usual sorts suits it and this precursor.", "The clean face's reaction MoOCl₄ → MoCl₂* + O* + Cl* + Cl*, in which further bonds part too wasn't searched here."], "whole_molecule": {"shortest_distances_Å": {"its Cl to an inhibitor's H": 2.59}, "height_of_its_Mo_above_the_undisturbed_layer's_highest_heavy_atom_Å": 2.6, "bader_charge_of_the_bound_molecule_e": -0.8, "binding_energy_eV": {"r²SCAN+rVV10": -1.75, "rev-vdW-DF2": -1.41, "optB88-vdW": -1.65, "spread": "0.34 eV (19%)"}, "vibrations": "estimated", "desorption": {"log10_prefactor_per_second_at_400_C": 16.6, "log10_rate_constant_per_second": {"r²SCAN+rVV10": [1.1, 4.6, 6.8], "rev-vdW-DF2": [4.3, 7.1, 8.8], "optB88-vdW": [2.1, 5.3, 7.4], "spread": [3.2, 2.5, 2.0]}}}, "fastest_reaction_by_r²SCAN+rVV10_at_400_C": {"equation": "MoOCl₄ → MoOCl₃* + Cl*", "doubts": ["Some of these results are doubtful; see the notes after them."], "sort": "scission of its Mo–Cl bond", "lengths_at_its_top_Å": {"Mo–Cl, parting": 2.71}, "barrier_eV": {"r²SCAN+rVV10": 1.22, "rev-vdW-DF2": 1.3, "optB88-vdW": 1.28, "spread": "0.08 eV (7%)"}, "top_eV": {"r²SCAN+rVV10": -0.52, "rev-vdW-DF2": -0.12, "optB88-vdW": -0.37, "spread": "0.40 eV (77%)"}, "reaction_energy_eV": {"r²SCAN+rVV10": -1.57, "rev-vdW-DF2": -1.21, "optB88-vdW": -1.4, "spread": "0.36 eV (23%)"}, "vibrations": "from the clean face and estimated", "log10_prefactor_per_second_at_400_C": 11.8, "notes_on_the_results": {"doubts": ["By r²SCAN+rVV10 at 400 °C its product mostly falls back, so its rate rests on the assumed further step, and would be higher if that is quicker.", "Its product has a MoOCl₃ with no bond to the face or the layer. Whether that would stay wasn't calculated.", "The single point of the reaction's top lies 0.32 eV below the run that made its structure, so the two are probably in different electronic states."]}}, "note_on_the_rates": "They take the molecule to wait as the bound ion, whose coverage isn't known. An empty site's rate, which is an upper limit, has a log10 of -3.1 at 400 °C in r²SCAN+rVV10.", "log10_rate_of_the_fastest_reaction_per_site_per_second": {"r²SCAN+rVV10": [-3.0, -3.2, -5.1], "rev-vdW-DF2": [-3.6, -5.8, -7.3], "optB88-vdW": [-3.7, -4.4, -6.1], "spread": [0.7, 2.6, 2.2]}, "notes_on_the_results": {"doubts": ["The bound precursor is partly or wholly an ion, with no bond to the face or the layer. Such ions repel, so this binding holds only for about one to a cell, and doesn't show that they would fill the sites. No hybrid checked that transfer of charge, which semilocal functionals tend to overstate."]}}, "SiO₂": "It wasn't calculated, since this layer isn't shown to stay at any of these temperatures, by any of the methods."}, "precursor_on_a_layer_with_one_molecule_missing": {"W(110)": {"cell": "1.48 nm², with 144 atoms in the slab and its layer, 2×2 k-points and a cutoff of 540 eV", "not_searched": ["No further reaction was searched, since in the learned potential the precursor reacts freely with the face itself."], "whole_molecule": {"shortest_distances_Å": {"its Cl to the face's W": 2.57}, "height_of_its_Mo_above_the_undisturbed_layer's_highest_heavy_atom_Å": -0.1, "bader_charge_of_the_bound_molecule_e": -1.09, "binding_energy_eV": {"r²SCAN+rVV10": -3.29, "rev-vdW-DF2": -2.8, "optB88-vdW": -2.97, "spread": "0.49 eV (15%)"}, "vibrations": "estimated", "desorption": {"log10_prefactor_per_second_at_400_C": 18.0, "log10_rate_constant_per_second": {"r²SCAN+rVV10": [-12.5, -5.7, -1.4], "rev-vdW-DF2": [-7.8, -2.0, 1.6], "optB88-vdW": [-9.4, -3.3, 0.6], "spread": [4.7, 3.7, 3.0]}}}, "fastest_reaction_by_r²SCAN+rVV10_at_400_C": {"equation": "MoOCl₄ → its products* (Mo–Cl parted)", "doubts": ["Some of these results are doubtful; see the notes after them."], "sort": "the reaction of a pose as DFT relaxed it", "reaction_energy_eV": {"r²SCAN+rVV10": -5.68, "rev-vdW-DF2": -4.92, "optB88-vdW": -4.88, "spread": "0.80 eV (14%)"}, "vibrations": "estimated", "notes_on_the_results": {"doubts": ["No barrier was found on the path to its product, so its rate is an upper limit.", "That nothing hinders its way from the gas is the learned potential's finding alone."]}}, "log10_rate_of_the_fastest_reaction_per_site_per_second": {"r²SCAN+rVV10": [4.2, 4.1, 4.1], "rev-vdW-DF2": [4.2, 4.1, 4.1], "optB88-vdW": [4.2, 4.1, 4.1], "spread": [0.0, 0.0, 0.0]}}, "SiO₂": "It wasn't calculated, since this layer isn't shown to stay at any of these temperatures, by any of the methods."}, "comparison": {"about": "These are calculated steps on ideal slabs, and no forecast of whether or where a film grows, even where the methods agree. A rule that we built on such steps called 22 of 50 published cases of selective deposition rightly (44%), where always saying “no selectivity” gets 25. What follows comes from the same states as the rates above. The precursor's uptake is how often an empty site gains it for at least a second. Where the bound molecule stays that long, every collision is assumed to count, less any that a calculated saddle before that state turns back. Otherwise it's the collisions times the chance of its likeliest reaction that leaves its central atom there. It has a range where a product can fall back or carry that atom off, or where the whole molecule, if it ignored its neighbours, would fill most sites but leaves within a second, as the further step that uses that state up takes a second or no time. Where r²SCAN+rVV10 has a by-product leave within that second, its calculated exit is the further step, and gives no range. By our own criterion the inhibitor stays where a lone molecule takes the layer's form within 100 s at 100 Pa, and then can't return to the gas within a second. A form that loses an H to a metal, or an acidic one to a bare metallic nitride's N or a metal's adsorbed O (whose hop to the metal is assumed), stays instead unless it's over 0.2 eV uphill in free energy, with that H adsorbed or gone as H₂ at 0.1 Pa, and always where we lack the H's energy. The layer is then taken to be complete, unless heat removes one of its molecules, or takes one over the top of a scission on a metal (other than a β hydrogen's), within a second, which may only thin it, and the precursor then has no rate. Nor has it where a form that wouldn't last crosses such a top, or loses one of two fragments other than H, sooner than it returns to the gas. Otherwise, where no form stays the surface is taken to be clean, though a few molecules may still break there, and where only another form does, whose layer wasn't calculated, the precursor has no rate. A layer is full by our own cut-off on what a further molecule gains, and a missing molecule's site is as it was before the inhibitor came. Further bonds, cross-links and reactions of a molecule's leftover ligands are left out, and only a few sorts of loss were searched. A form that has given off a by-product is assumed not to return, though on a hydroxylated oxide it might, by taking a neighbouring OH's proton.", "the_inhibitor's_fate": {"W(110)": {"note": "These leave out its decomposition, which has no calculated rate.", "r²SCAN+rVV10": ["stays unless it decomposes", "stays unless it decomposes", "stays unless it decomposes"], "rev-vdW-DF2": ["stays unless it decomposes", "stays unless it decomposes", "stays unless it decomposes"], "optB88-vdW": ["stays unless it decomposes", "stays unless it decomposes", "stays unless it decomposes"]}, "SiO₂": {"r²SCAN+rVV10": ["reacts too slowly to stay", "reacts too slowly to stay", "doesn't stay"], "rev-vdW-DF2": ["reacts too slowly to stay", "reacts too slowly to stay", "doesn't stay"], "optB88-vdW": ["reacts too slowly to stay", "reacts too slowly to stay", "doesn't stay"], "HSE06-D3(BJ)": ["reacts too slowly to stay", "reacts too slowly to stay", "reacts too slowly to stay"], "ωB97M-V": ["reacts too slowly to stay", "reacts too slowly to stay", "reacts too slowly to stay"]}}, "log10_of_the_precursor's_uptake_on_W(110)_over_that_on_SiO₂": {"without the inhibitor": {"r²SCAN+rVV10": [2.7, 3.1, 3.3], "rev-vdW-DF2": [3.6, 3.8, 3.8], "optB88-vdW": [2.4, 2.8, 3.0], "spread": [1.2, 1.0, 0.8]}}, "at_400_C": {"the inhibitor": "By r²SCAN+rVV10, on W(110) the inhibitor stays unless it decomposes, and on SiO₂ it reacts too slowly to stay. On W(110) no rate is given for the layer's loss by heat. On SiO₂ the inhibitor would react in about 10^4.9 s, so a longer dose or a slightly lower barrier would leave some of it.", "without the inhibitor": "By r²SCAN+rVV10, on W(110) the precursor is taken up by reacting (MoOCl₄ → MoOCl₃* + Cl*), at about 10^4 s⁻¹. On W(110) DFT didn't search for a barrier on the way to that path's start, so the rate may be too high. On SiO₂ the precursor is taken up by reacting (O–H* + MoOCl₄ → O–MoOCl₃* + HCl), at about 10^1 s⁻¹. On SiO₂ that reaction may have an easier way than the one that is given, so the rate may be too low. Its calculated uptake is at least tenfold faster on W(110) by all 3 methods. It's over 1 s⁻¹ on both by all 3 methods."}}, "run_times": {"about": "Measured hours of all the calculations that this pair draws on, most of which other records share. A card is a GPU.", "programs": ["dft", "dft", "PET-MAD-S 1.6.0", "simple-dftd3 1.7"], "r²SCAN+rVV10": {"core_hours": 832.44}, "rev-vdW-DF2": {"core_hours": 117.13}, "optB88-vdW": {"core_hours": 96.81}, "HSE06-D3(BJ)": {"core_hours": 1.26, "card_hours": 0.13}, "ωB97M-V": {"core_hours": 4.39, "card_hours": 0.25}, "searches, and other runs": {"core_hours": 299.9, "card_hours": 0.19}}}